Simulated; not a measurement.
{"formula": "C18H24N4O8S2", "space_group": "P-1", "property": "band gap under pressure", "method": {"name": "r²SCAN+rVV10, from cells of slightly less and more volume with the shape and atoms relaxed, at 0 K", "program": "dft", "known_error": "In our tests of r²SCAN on nine mostly stiff crystals without moments, the gap's dE/d ln V was on average 1.0 eV from the measured one and its dE/dP 7 meV per GPa, though a soft crystal's error per GPa can be many times that."}, "notes": ["Its molecules, chains or layers are only weakly bound to one another, so the modulus, and any slope per GPa, is rough.", "The remaining notes are on the crystal's structure and ground state.", "In a crystal of molecules, the gap in r²SCAN+rVV10 was typically 35 to 45% narrower than by G₀W₀ in our tests."], "caution": "Some of these results are doubtful; see the notes after them.", "values": {"gap_slope_with_pressure_meV_per_GPa": -67.6, "gap_slope_with_log_volume_eV": 0.98, "least_direct_gap_slope_with_log_volume_eV": 0.54, "hydrostatic_bulk_modulus_GPa": 14.4}, "structure": {"cell": {"a": 7.294, "b": 7.917, "c": 9.672, "alpha": 75.25, "beta": 75.66, "gamma": 82.45}, "sites": [["C", "2i", 0.0517, 0.4413, 0.4559], ["C", "2i", 0.0453, 0.7394, 0.1135], ["C", "2i", 0.0372, 0.7049, 0.5498], ["C", "2i", 0.1046, 0.3817, 0.8547], ["C", "2i", 0.1961, 0.9656, 0.1131], ["C", "2i", 0.2402, 0.4792, 0.3767], ["C", "2i", 0.22, 0.7342, 0.474], ["C", "2i", 0.3133, 0.8719, 0.022], ["C", "2i", 0.3225, 0.621, 0.3865], ["H", "2i", 0.0404, 0.2061, 0.3841], ["H", "2i", 0.0918, 0.0848, 0.7597], ["H", "2i", 0.042, 0.5156, 0.8462], ["H", "2i", 0.1846, 0.3496, 0.9408], ["H", "2i", 0.2032, 0.3727, 0.7517], ["H", "2i", 0.2152, 0.0833, 0.1434], ["H", "2i", 0.2752, 0.6397, 0.9664], ["H", "2i", 0.3246, 0.1201, 0.5482], ["H", "2i", 0.2863, 0.846, 0.4799], ["H", "2i", 0.4015, 0.9792, 0.6668], ["H", "2i", 0.4552, 0.8887, -0.0432], ["H", "2i", 0.4658, 0.6462, 0.3253], ["O", "2i", 0.2669, 0.344, 0.1515], ["O", "2i", 0.3043, 0.0757, 0.6543], ["O", "2i", 0.394, 0.1681, 0.355], ["O", "2i", 0.443, 0.5786, 0.8043], ["N", "2i", 0.0313, 0.881, 0.1676], ["N", "2i", 0.2169, 0.7332, 0.024], ["S", "2i", 0.3754, 0.345, 0.2594]], "relaxed_in": "r²SCAN+rVV10", "starting_structure": "a measured one from the Crystallography Open Database"}, "ground_state": {"method": "r²SCAN+rVV10", "program": "dft", "energy_above_hull_meV_per_atom": 163, "band_gap_eV": 3.36, "magnetic_order": "none"}, "notes_on_the_results": {"notes": ["With 2% less and more volume (steps of 0.02 in ln V), and the shape and atoms relaxed, the pressure changes by +0.31 and −0.27 GPa, which is a bulk modulus of 14.4 GPa. Each 1% of volume changes a by 0.29%, b by 0.30% and c by 0.52%, and the angles too.", "The r²SCAN+rVV10 gap changes by −21 meV when squeezed and by +18 meV when stretched, so dE/d ln V is 0.98 eV and dE/dP is −67.6 meV per GPa.", "The least direct gap changes by −11 meV when squeezed and by +10 meV when stretched, so its dE/d ln V is 0.54 eV and its dE/dP is −37.3 meV per GPa.", "A slope of under 1 eV in the volume is within the method's error, so even its sign is unsure."]}, "run_times": {"this_property": ["r²SCAN+rVV10 relaxation in a fixed cell, 11 runs (56 atoms, 75 k-points): from 34 s (1 step) to 3.4 min (11 steps) on 16 vCPUs, summing to 20 min.", "r²SCAN+rVV10 single point with band energies, 3 runs (56 atoms, bands at 82 k-points): from 13 s (24 k-points) to 49 s (18 k-points) on 16 vCPUs, summing to 1.7 min.", "Together these used 5.7 vCPU-hours."]}}